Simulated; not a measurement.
{"formula": "BiO(IO3)", "space_group": "Pca2_1", "property": "the band gap as a Kohn–Sham gap plus an explicit derivative discontinuity", "method": {"name": "the GLLB-SC potential, starting from the crystal as relaxed in r²SCAN+rVV10", "program": "GPAW 26.7.0", "run_in": "GLLB-SC", "in_general": "Kuisma and colleagues' potential (2010) models exact exchange, and jumps when an electron is added. It runs self-consistently on the ground state's structure, in any antiferromagnetic order, without spin–orbit coupling. Against measured gaps (Tran and Blaha's list, 2017), at measured cells, ours err by 0.35 eV without bias for 29 common s–p semiconductors. They average 0.8 eV too high for 19 wide-gap insulators, and 0.9 too low for four copper(I) compounds. GPAW gives the levels and the discontinuity, and our own scripts find the band edges. Any check in JDFTx uses pseudopotentials from an atomic solver of our own, since it can't read GPAW's files."}, "structure": {"cell": {"a": 5.621, "b": 11.016, "c": 5.702}, "sites": [["Bi", "4a", 0.016, 0.1102, 0], ["I", "4a", 0.0021, 0.368, 0.4776], ["O", "4a", 0.1177, 0.2189, 0.3859], ["O", "4a", 0.1531, 0.7017, 0.227], ["O", "4a", 0.2398, 0.001, 0.7359], ["O", "4a", 0.2418, 0.4315, 0.1342]], "relaxed_in": "r²SCAN+rVV10", "starting_structure": "a measured one from the Crystallography Open Database"}, "values": {"band_gap_in_GLLB-SC_in_eV": 4.08, "excess_of_the_least_direct_gap_over_the_band_gap_in_GLLB-SC_in_eV": 0.19}, "notes_on_the_results": {"notes": ["Band gap in GLLB-SC, by GPAW, on the structure that r²SCAN+rVV10 gave: 4.08 eV, indirect, from a point near k = (0.43, 0.44, 0.01) to the zone-boundary point k = (0, 0.5, 0). The least direct gap is 4.27 eV, at the zone-boundary point k = (0, 0.5, 0). Here k is in the reciprocal axes of the conventional cell.", "The Kohn–Sham levels lie 3.02 eV apart, and the derivative discontinuity raises the empty ones by 1.06 eV.", "Band gap in r²SCAN+rVV10 itself, by our DFT code in the ground state: 2.77 eV, indirect, from a point near k = (0.41, 0.49, 0) to the zone-boundary point k = (0, 0.5, 0)."]}, "run_times": {"this_calculation": ["GPAW, GLLB-SC ground state and band-edge search (24 atoms, 24 k-points): 16 min on 16 vCPUs (AMD EPYC)."]}}